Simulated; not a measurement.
{"property": "hyperfine couplings of a paramagnetic defect, as ESR and ENDOR would see them", "host": "zinc-blende InP", "formula": "InP", "defect": "an interstitial H", "symbol": "H_i", "charge": 0, "spin_S": "1/2", "method": "Every coupling is calculated by DFT, and not measured, in the plane-wave PAW program VASP 6.6.1 (a patched build), with the tensors as in Szász, Hornos, Marsman and Gali (Phys. Rev. B 88, 075202). Each is under its method's name: the screened hybrid HSE06; DD-PBE0, an unscreened hybrid with a share of 1/ε∞ = 0.103 of exact exchange (with ε∞ from r²SCAN in our DFT code); the meta-GGA r²SCAN; or the GGA PBEsol. With less exact exchange a trapped carrier tends to spread further. The cell has 216 sites, on r²SCAN's lattice from our DFT code, with one mean-value k-point, a cutoff of 400 eV and the PAW files H, In and P_GW. The starting structure and the spin came from an earlier search over sites, shapes and spins, in r²SCAN and HSE06 in our DFT code. HSE06 relaxed it at that spin, aiming at forces under 0.05 eV/Å. Each method was then made self-consistent at that one structure and spin, from HSE06's orbitals. To show the one k-point's error, which is probably smaller in the hybrids, PBEsol was also run on a 2×2×2 Monkhorst–Pack mesh. It leaves out the frozen core's polarisation at In and P. No quadrupole coupling is given for In, as the field gradient there depends too much on the PAW file or on spin–orbit coupling. The calculation is scalar-relativistic, with no spin–orbit coupling, and so has no g shift and no orbital term. It has no vibrations either. Nuclear spins, moments and abundances are from EasySpin's table, after Stone (IAEA INDC(NDS)-0658 and 0650).", "lab_check": "For nuclei other than transition-metal guests' own, the method passed its check against 73 measured couplings of 45 centres: HSE06's median error in a coupling's size was 7%, with 65 within 30%. DD-PBE0's was 7%, r²SCAN's 10% and PBEsol's 19%. HSE06's median error in 16 measured quadrupole couplings' sizes was 8%, and 58 of 71 centres had the point group of their source's model. Signs weren't checked, and many of the measured values were read from abstracts or from others' tables. Another 8 measured centres have no finished calculation.", "known_error": "In tests in HSE06 on a few centres, the largest coupling of the atom with the most spin changed by up to 7% in a cell twice as large (5 centres, in SiC, AlN, Si₃N₄ and HfO₂), by up to 3% with a higher cutoff and finer grids (9 centres), and by under 1% when relaxed further (10). In the first two of those tests, weaker couplings changed by up to 11% and 6%. All of those were at the Γ point. For five more centres in smaller cells of InGaZnO₄, In₂O₃ and ZnO, three of them at a mean-value point, the higher cutoff and finer grids changed none by over 4%. In narrower gaps the spin reaches further, and the errors are larger: for Se⁺ in Si, in PBEsol, 512 sites on a mesh changed the nearest Si's coupling by about 20%, and a weaker one by over a factor of two. Each PAW file was tested on a few small radicals or free ions, against all-electron X2C in PySCF in the same functional, with the coupling's operator by our own code. Each isotope below has VASP's error in a for the worst test with s-like spin, and for the worst with pure p or d spin, whose a comes from polarisation alone, where there was such a test. Those errors are percentages of the all-electron HSE06 value, and a positive one lies on the side away from zero. With p or d spin, much of r²SCAN's and PBEsol's difference from HSE06 in a is this error in the core's treatment, so b and the atoms' spins compare the functionals more fairly. The field gradients weren't tested in that way. Quadrupole couplings of B, Zn, Ga, Ge and In may be somewhat off. Searching 61 defects again, with three times the random moves, found a lower state at 7 of their 183 stable charges (4%).", "definitions": "Couplings are for H = S·A·I, with the state's whole spin S, and include the sign of the isotope's magnetic moment. The isotropic part a is the contact term. The axial part b is half of the dipolar principal value of largest size, so an axial tensor has a + 2b along its axis and a − b across it. At g = 2, 28.0 MHz splits a line by 1 mT. Vzz is the electric field gradient's principal value of largest size, and η is |Vxx − Vyy|/|Vzz|. In the methods other than HSE06, b and Vzz are from the principal values whose axes lie nearest to HSE06's. An atom's spin is the net spin, in electrons, of all the space that is nearer to it than to any other atom, so a vacancy's is shared among its neighbours. The parts by angular momentum are those within its PAW sphere, which misses much of a diffuse orbital and can take in some of a neighbour's. Places are in Å from the defect's middle. They and the axes are in the Cartesian frame of the primitive cell below. A small v is a vacancy.", "notes": ["In the search this charge was never the lowest, at any Fermi level in the gap, so it would be seen only out of equilibrium, as after light or irradiation."], "structure_in_HSE06": {"in_words": "One H lies between the sites, with 1 P at 1.46 Å.", "atoms_as_element_x_y_z_spin": ["H 0.00 0.00 0.00 0.11", "P -0.84 -0.84 -0.84 0.08", "In 0.40 0.39 -2.71 0.02", "In -2.72 0.39 0.40 0.02", "In 0.40 -2.72 0.40 0.02", "P 1.84 1.83 -1.16 0.00", "P -1.16 1.83 1.84 0.00", "P 1.84 -1.17 1.84 0.00", "In 0.33 3.27 0.33 0.00", "In 3.28 0.32 0.33 0.00", "In 0.33 0.32 3.28 0.00", "In -2.59 -2.59 -2.58 0.36"]}, "spin_on_all_atoms_by_element": {"HSE06": {"H": 0.12, "In": 0.5, "P": 0.38}, "DD-PBE0": {"H": 0.11, "In": 0.48, "P": 0.4}, "r²SCAN": {"H": 0.12, "In": 0.48, "P": 0.4}, "PBEsol": {"H": 0.1, "In": 0.47, "P": 0.42}, "PBEsol on the mesh": {"H": 0.1, "In": 0.48, "P": 0.42}}, "isotopes": {"¹H": {"I": "1/2", "γ/2π_MHz/T": 42.577, "natural_abundance_percent": 99.9885, "tests_on_radicals": {"with s-like spin": {"all_electron_a_in_HSE06_MHz": 1440, "VASP's_error_percent": {"HSE06": 0, "r²SCAN": 1, "PBEsol": 0}}}}, "¹¹⁵In": {"I": "9/2", "γ/2π_MHz/T": 9.386, "Q_barn": 0.77, "natural_abundance_percent": 95.71, "tests_on_radicals": {"with s-like spin": {"all_electron_a_in_HSE06_MHz": 3007, "VASP's_error_percent": {"HSE06": -1, "r²SCAN": 1, "PBEsol": 4}}, "with pure p spin": {"all_electron_a_in_HSE06_MHz": -489, "VASP's_error_percent": {"HSE06": 8, "r²SCAN": 53, "PBEsol": 2}}, "VASP's_error_in_b_in_HSE06_percent": 2}}, "³¹P": {"I": "1/2", "γ/2π_MHz/T": 17.251, "natural_abundance_percent": 100.0, "tests_on_radicals": {"with s-like spin": {"all_electron_a_in_HSE06_MHz": 1159, "VASP's_error_percent": {"HSE06": 2, "r²SCAN": -4, "PBEsol": 3}}, "with pure p spin": {"all_electron_a_in_HSE06_MHz": 131, "VASP's_error_percent": {"HSE06": 14, "r²SCAN": -21, "PBEsol": 31}}, "VASP's_error_in_b_in_HSE06_percent": -1}}}, "about_the_shells": "No symmetry was imposed on the runs. The approximate point group has those of the crystal's operations that keep the nearby atoms within 0.07 Å (0.2 Å in a flexible network, if its bonds match), and the main spins and their couplings within 15%, in HSE06 or on a mesh if one was run. Spins and tensors are averaged over it, since the supercell and its k-point often have less symmetry than the defect. Where they split like nuclei by more than that, the group found is too low. A shell is the nuclei of one element that lie about as far from the defect's middle and whose principal values match within about 5% of the largest, by symmetry or by chance. Its values are their mean, and its place, neighbours and axis are those of one of them. Only the defect's own atoms, those with the most spin and the most strongly coupled are given, and none that lies nearly as close to the defect's image in the next cell. The values are for one frozen structure, whose spin can be gathered on fewer atoms than ESR finds. A real centre that hops or tunnels between like distortions shows their average, and one on another of the host's sites may differ.", "approximate_point_group": "C3v", "shells": [{"nucleus": "¹H", "count": 1, "role": "the defect's own", "place_Å": "0.00 0.00 0.00", "from_the_nearest_atom_with_the_most_spin_Å": 4.48, "neighbours": "1 P at 1.46 Å", "spin_on_each_atom": {"HSE06": 0.115, "DD-PBE0": 0.11, "r²SCAN": 0.118, "PBEsol": 0.103, "PBEsol on the mesh": 0.103}, "spin_in_its_sphere_in_HSE06": {"s": 0.059, "p": -0.001}, "isotropic_a_MHz": {"HSE06": 232, "DD-PBE0": 217, "r²SCAN": 251, "PBEsol": 190, "PBEsol on the mesh": 192}, "axial_b_MHz": {"HSE06": 0.56, "DD-PBE0": 0.71, "r²SCAN": 0.77, "PBEsol": 0.96, "PBEsol on the mesh": 0.99}, "principal_values_in_HSE06_MHz": [233, 231, 231]}, {"nucleus": "¹¹⁵In", "count": 1, "role": "the one with the most spin in HSE06", "place_Å": "-2.59 -2.59 -2.58", "neighbours": "3 P at 2.58 Å", "spin_on_each_atom": {"HSE06": 0.365, "DD-PBE0": 0.34, "r²SCAN": 0.347, "PBEsol": 0.31, "PBEsol on the mesh": 0.307}, "spin_in_its_sphere_in_HSE06": {"s": 0.139, "p": 0.187, "d": 0.001}, "isotropic_a_MHz": {"HSE06": 3591, "DD-PBE0": 3393, "r²SCAN": 3518, "PBEsol": 3116, "PBEsol on the mesh": 3119}, "axial_b_MHz": {"HSE06": 110, "DD-PBE0": 102, "r²SCAN": 109, "PBEsol": 91.1, "PBEsol on the mesh": 90.1}, "principal_values_in_HSE06_MHz": [3810, 3481, 3481], "axis_of_b_in_HSE06": "0.58 0.58 0.58"}, {"nucleus": "³¹P", "count": 1, "place_Å": "-0.84 -0.84 -0.84", "from_the_nearest_atom_with_the_most_spin_Å": 3.02, "neighbours": "1 H at 1.46 Å and 3 In at 2.57 Å", "spin_on_each_atom": {"HSE06": 0.083, "DD-PBE0": 0.084, "r²SCAN": 0.081, "PBEsol": 0.084, "PBEsol on the mesh": 0.082}, "spin_in_its_sphere_in_HSE06": {"s": 0.012, "p": -0.021, "d": 0.027}, "isotropic_a_MHz": {"HSE06": 285, "DD-PBE0": 276, "r²SCAN": 291, "PBEsol": 267, "PBEsol on the mesh": 246}, "axial_b_MHz": {"HSE06": -15.9, "DD-PBE0": -12.1, "r²SCAN": -16.1, "PBEsol": -7.67, "PBEsol on the mesh": -7.48}, "principal_values_in_HSE06_MHz": [301, 301, 253], "axis_of_b_in_HSE06": "0.58 0.58 0.58"}, {"nucleus": "¹¹⁵In", "count": 3, "place_Å": "0.40 0.39 -2.71", "from_the_nearest_atom_with_the_most_spin_Å": 4.22, "neighbours": "4 P at 2.54 to 2.57 Å and 1 H at 2.77 Å", "spin_on_each_atom": {"HSE06": 0.016, "DD-PBE0": 0.016, "r²SCAN": 0.017, "PBEsol": 0.015, "PBEsol on the mesh": 0.016}, "spin_in_its_sphere_in_HSE06": {"s": 0.007, "p": 0.009, "d": 0.002}, "isotropic_a_MHz": {"HSE06": 194, "DD-PBE0": 199, "r²SCAN": 217, "PBEsol": 198, "PBEsol on the mesh": 216}, "axial_b_MHz": {"HSE06": 5.61, "DD-PBE0": 5.24, "r²SCAN": 6.08, "PBEsol": 4.56, "PBEsol on the mesh": 4.85}, "principal_values_in_HSE06_MHz": [205, 188, 188], "axis_of_b_in_HSE06": "-0.40 -0.40 0.82"}, {"nucleus": "³¹P", "count": 3, "place_Å": "-1.15 -4.11 -4.10", "from_the_nearest_atom_with_the_most_spin_Å": 2.58, "neighbours": "4 In at 2.55 to 2.58 Å", "spin_on_each_atom": {"HSE06": 0.067, "DD-PBE0": 0.068, "r²SCAN": 0.068, "PBEsol": 0.066, "PBEsol on the mesh": 0.065}, "spin_in_its_sphere_in_HSE06": {"s": 0.008, "p": 0.029, "d": 0.002}, "isotropic_a_MHz": {"HSE06": 166, "DD-PBE0": 162, "r²SCAN": 167, "PBEsol": 160, "PBEsol on the mesh": 160}, "axial_b_MHz": {"HSE06": 18.6, "DD-PBE0": 18.8, "r²SCAN": 18.5, "PBEsol": 17.7, "PBEsol on the mesh": 17.5}, "principal_values_in_HSE06_MHz": [203, 149, 146], "axis_of_b_in_HSE06": "-0.42 0.64 0.64"}, {"nucleus": "¹¹⁵In", "count": 3, "place_Å": "-5.58 -5.58 -2.62", "from_the_nearest_atom_with_the_most_spin_Å": 4.23, "neighbours": "4 P at 2.55 to 2.56 Å", "spin_on_each_atom": {"HSE06": 0.018, "DD-PBE0": 0.019, "r²SCAN": 0.017, "PBEsol": 0.019, "PBEsol on the mesh": 0.019}, "spin_in_its_sphere_in_HSE06": {"s": 0.006, "p": 0.009, "d": 0.003}, "isotropic_a_MHz": {"HSE06": 151, "DD-PBE0": 162, "r²SCAN": 154, "PBEsol": 174, "PBEsol on the mesh": 173}, "axial_b_MHz": {"HSE06": 6.68, "DD-PBE0": 6.5, "r²SCAN": 6.72, "PBEsol": 6.14, "PBEsol on the mesh": 5.99}, "principal_values_in_HSE06_MHz": [164, 146, 143], "axis_of_b_in_HSE06": "0.39 0.39 0.83"}, {"nucleus": "³¹P", "count": 3, "place_Å": "-1.15 -7.06 -7.06", "from_the_nearest_atom_with_the_most_spin_Å": 6.49, "neighbours": "4 In at 2.55 to 2.56 Å", "spin_on_each_atom": {"HSE06": 0.016, "DD-PBE0": 0.017, "r²SCAN": 0.017, "PBEsol": 0.019, "PBEsol on the mesh": 0.018}, "spin_in_its_sphere_in_HSE06": {"s": 0.002, "p": 0.007}, "isotropic_a_MHz": {"HSE06": 42.6, "DD-PBE0": 45.7, "r²SCAN": 46.8, "PBEsol": 53.9, "PBEsol on the mesh": 54.3}, "axial_b_MHz": {"HSE06": 4.78, "DD-PBE0": 5.15, "r²SCAN": 5.12, "PBEsol": 5.41, "PBEsol on the mesh": 5.25}, "principal_values_in_HSE06_MHz": [52.2, 38.1, 37.5], "axis_of_b_in_HSE06": "-0.50 0.61 0.61"}], "agreement_between_methods": {"about": "Each is against HSE06. The overlap is 1 − Σ|s − s′|/Σ(|s| + |s′|) over all atoms, and is 1 where their spins are the same. The counts and the mean are over the shells above that have a principal value of 5 MHz or more in HSE06, and the mean is of the changes' sizes, in the principal value whose axis lies nearest to that of HSE06's largest.", "DD-PBE0": {"overlap_of_the_atoms'_spins": 0.97, "shells_with_the_same_sign_of_a": "7 of 7", "same_strongest_shell": true, "mean_change_in_the_largest_principal_value_percent": 5}, "r²SCAN": {"overlap_of_the_atoms'_spins": 0.97, "shells_with_the_same_sign_of_a": "7 of 7", "same_strongest_shell": true, "mean_change_in_the_largest_principal_value_percent": 5}, "PBEsol": {"overlap_of_the_atoms'_spins": 0.93, "shells_with_the_same_sign_of_a": "7 of 7", "same_strongest_shell": true, "mean_change_in_the_largest_principal_value_percent": 12}}, "host_crystal": {"space_group": "F-43m", "primitive_cell_Å": ["2.9534 -2.9534 0.0000", "-2.9534 0.0000 -2.9533", "2.9534 2.9534 0.0000"], "supercell_matrix": [[-3, -6, -3], [-3, 0, 3], [-3, 0, -3]], "nearest_image_Å": 17.7}, "run_times": ["a rough start in PBEsol or PBEsol+U, an HSE06 relaxation, and the couplings in HSE06 and then in the three other methods, and in PBEsol on a mesh, in VASP (217 atoms): 18,325 s on 32 vCPUs (Intel Xeon)."]}